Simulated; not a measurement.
{"formula": "TlHoTe2", "space_group": "R-3m", "property": "dielectric response", "method": {"name": "r²SCAN perturbation theory for the field, and r²SCAN+rVV10 finite displacements for the vibrations, at 0 K", "program": "our DFT code", "known_error": "In our tests against measurements, in r²SCAN, electronic permittivities of main-group and closed-shell compounds were typically 4% too high (65 crystals), and static ones from 20 to 40 were 16% off (20, mostly measured at room temperature), but no tested crystal had 4f in the core without being an oxide."}, "notes": ["In our tests on crystals that have gaps under 1.5 eV and no Pb or Bi, the electronic permittivity was up to 40% off.", "The indices and the reflectance, at normal incidence, hold well below the gap and above the vibrations, and the polarisability is by Clausius and Mossotti's relation. A single permittivity is a mean over directions, and the single index and the reflectance follow from the mean electronic permittivity. The principal indices are listed lowest first, and the birefringence is their spread.", "Tensors have x along a and y in the plane of a and b, and a Born tensor is that of the atom at its site's listed position, with a row for each direction of the field.", "The listed frequencies are harmonic, at Γ and transverse, with each degenerate set given once. Stability away from Γ wasn't calculated.", "The values leave out spin–orbit coupling.", "The remaining notes are on the crystal's structure and ground state.", "Ho is calculated as trivalent, with its 4f electrons held in the core, so their moment and levels are left out. Its PAW file is pslibrary's, regenerated with an added f projector that was set by agreement with VASP.", "Without spin–orbit coupling, a narrow gap in r²SCAN+rVV10 of a compound of Sb, Te, Hg or Tl can be too wide as well as too narrow.", "With spin–orbit coupling a gap in r²SCAN+rVV10 is usually too narrow, so it needn't be nearer the real one than the gap without.", "The ground state's values with spin–orbit coupling are our DFT code's without it, plus the changes that VASP finds in r²SCAN, since our DFT code can't add it with our PAW files that hold 4f electrons in the core."], "caution": "The crystal's structure or ground state is in some doubt; see the notes after the results.", "values": {"static_permittivity": 20.4, "electronic_permittivity": 9.0, "ionic_permittivity": 11.4, "refractive_index": 3.0, "principal_refractive_indices": [2.967, 2.967, 3.064], "birefringence": 0.097, "reflectance_below_the_gap": 0.25, "electronic_polarisability_Å3_per_formula_unit": 23.4, "static_permittivity_tensor": [[19.3, 0, 0], [0, 19.3, 0], [0, 0, 22.4]], "electronic_permittivity_tensor": [[8.8, 0, 0], [0, 8.8, 0], [0, 0, 9.39]], "born_charges_e": [{"site": "Tl", "mean": 2.27, "tensor": [[1.76, 0, 0], [0, 1.76, 0], [0, 0, 3.27]]}, {"site": "Ho", "mean": 3.74, "tensor": [[4.28, 0, 0], [0, 4.28, 0], [0, 0, 2.66]]}, {"site": "Te", "mean": -3.0, "tensor": [[-3.02, 0, 0], [0, -3.02, 0], [0, 0, -2.97]]}], "infrared_active_frequencies_cm-1": [44, 63, 106, 142], "permittivity_that_each_adds": [1.45, 3.66, 5.56, 0.69], "other_optical_frequencies_cm-1": [97, 121], "highest_polar_longitudinal_frequency_cm-1": 161}, "structure": {"cell": {"a": 4.384, "c": 24.277}, "sites": [["Tl", "3a", 0, 0, 0], ["Ho", "3b", 0, 0, 0.5], ["Te", "6c", 0, 0, 0.238]], "relaxed_in": "r²SCAN+rVV10", "starting_structure": "a calculated one from the Materials Project"}, "ground_state": {"method": "r²SCAN+rVV10", "program": "our DFT code", "energy_above_hull_meV_per_atom": 0, "magnetic_order_without_4f_moments": "none"}, "notes_on_the_results": {"notes": ["Of the 11.4 that the ions add to the mean permittivity, 5.56 comes from the vibration at 106 cm⁻¹ (kinetic energy 56% Ho and 44% Te), 3.66 from that at 63 cm⁻¹ (65% Tl and 30% Te) and 1.45 from that at 44 cm⁻¹ (67% Tl, 18% Ho and 15% Te). The polar vibrations' mean frequency, weighted by what each adds and taken over inverse squares, is 72 cm⁻¹.", "The lowest optical vibration's kinetic energy is 67% Tl, 18% Ho and 15% Te, and the highest one's 69% Ho and 29% Te.", "The structure's symmetry forbids piezoelectricity.", "The remaining notes are on the crystal's structure and ground state.", "The ground state's band edges weren't searched for again with spin–orbit coupling, so its gap with that may be too wide."]}, "run_times": {"this_property": ["Our DFT code, r²SCAN+rVV10 finite-difference Γ-point phonons with their ground state (4 atoms, 108 k-points): 1.8 min on 16 vCPUs (Intel Xeon).", "Our DFT code, r²SCAN DFPT permittivity and Born charges with their ground state (4 atoms, 108 k-points, 864-point k-mesh for the field's response in a reduced basis, 1,176-point k-mesh for the sum of the electric susceptibility): 3.8 min on 4 vCPUs (AMD EPYC).", "Together these used 43 vCPU-minutes."]}}